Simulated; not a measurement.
{"formula": "Sc12Co5Sn", "space_group": "Immm", "property": "orbital make-up of the electronic states", "method": {"name": "r²SCAN, with Löwdin's projections of the states", "program": "our DFT code", "known_error": "In our tests on 61 crystals, our DFT code and VASP agreed within 0.05 eV on a centre and 1 point on a share nine times in ten, but another choice of orbitals often changes a share by 10 to 60% of itself, and typically moves a centre by 0.1 eV, or by 0.3 for an early metal's d and 0.7 for a metal's p."}, "notes": ["Our DFT code projects the states on free atoms' orbitals, made orthogonal by Löwdin's method, and our own script averages over energy, so counts and shares are approximate.", "A shell's centre is the mean energy of the middle 80% of its filled states, over all its element's atoms, and its marks are the means around their 10% and 90% points. Its count includes its share of the bonds, so a formally empty shell has one too.", "Energies are from the Fermi level, and states are counted down to −12 eV, or −17 for Sc 3d, Sn 5s and Sn 5p. A shell may have gaps between its marks, so its centre is a mean and needn't be a level. Weight in a distant band can pull a mark far out, and the centre too.", "Densities of states are of both spins, and are converged to about 5%, except beside narrow peaks and in dips. Those at the Fermi level are averaged over about 0.1 eV, so beside a steep edge they take in its tail.", "The rest of the states lies in shells that aren't named, such as most elements' outer s, or in no orbital, as between the atoms. Most metals' empty p shells aren't projected on, so their neighbours' counts and shares take in part of that weight.", "The d shell of Sc is wide enough to take in part of the neighbours' states, so its weight in the filled states and at the Fermi level can be too high.", "These states are calculated without spin–orbit coupling, which would split Sn 5p.", "The remaining notes are on the crystal's structure and ground state.", "r²SCAN can give a metal moments that are too large, or that the real one lacks, and can choose the wrong order."], "caution": "The crystal's structure or ground state is in some doubt; see the notes after the results.", "structure": {"cell": {"a": 8.745, "b": 8.716, "c": 9.197}, "sites": [["Sc", "8l", 0, 0.3015, 0.3118], ["Sc", "8m", 0.1996, 0, 0.2194], ["Sc", "8n", 0.1849, 0.2804, 0], ["Co", "2a", 0, 0, 0], ["Co", "4e", 0.3712, 0, 0], ["Co", "4j", 0.5, 0, 0.3832], ["Sn", "2c", 0.5, 0.5, 0]], "relaxed_in": "r²SCAN", "starting_structure": "a calculated one from the Alexandria database"}, "values": {"filled_shells": {"Sc 3d": {"electrons_per_atom": 1.9, "centre_eV": -1.47, "lower_mark_eV": -3.1, "upper_mark_eV": -0.3}, "Co 3d": {"electrons_per_atom": 8.0, "centre_eV": -1.91, "lower_mark_eV": -3.0, "upper_mark_eV": -0.9}, "Sn 5s": {"electrons_per_atom": 1.4, "centre_eV": -7.8, "lower_mark_eV": -8.0, "upper_mark_eV": -4.8}, "Sn 5p": {"electrons_per_atom": 3.6, "centre_eV": -2.4, "lower_mark_eV": -3.9, "upper_mark_eV": -0.9}}, "states_at_the_fermi_level_per_eV_per_atom": 0.55, "mean_states_per_eV_per_atom_in_ranges_from_the_fermi_level": {"−1.5 to 0 eV": 1.11, "−0.3 to 0 eV": 0.5, "0 to 0.3 eV": 0.64, "0 to 1.5 eV": 1.17}, "shares_at_the_fermi_level_percent": {"Sc 3d": 64, "Co 3d": 16, "Sn 5p": 1, "the rest": 19}, "states_at_the_fermi_level_per_eV_per_atom_of_its_element": {"Sc 3d": 0.53, "Co 3d": 0.32, "Sn 5s": 0.009, "Sn 5p": 0.1}}, "ground_state": {"method": "r²SCAN", "program": "our DFT code", "energy_above_hull_meV_per_atom": 0, "magnetic_order": "ferrimagnetic", "kind_of_order_is_decided_in_this_method": false}, "notes_on_the_results": {"notes": ["Within 1.5 eV of the Fermi level the density of states, per eV and atom and averaged over about 0.1 eV, is highest (2.01) at −1.45 eV. It stays above half of that from −2.93 to −1.18 eV, which reaches beyond those 1.5 eV. Within 1.5 eV of the Fermi level it is lowest (0.37) at −0.10 eV.", "The remaining notes are on the crystal's structure and ground state.", "The magnetic order is undecided, since the lowest states are too close to rank with confidence."]}, "run_times": {"this_property": ["Our DFT code, r²SCAN single point with density of states (18 atoms, 6×6×6 k-mesh, 11×11×11 k-mesh for the density of states, spin-polarised): 3.7 min on 16 vCPUs (AMD EPYC)."]}}